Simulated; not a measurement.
{"material": "HfOs on AlN(000-1)", "family": "contacts to nitride semiconductors", "design": {"semiconductor": "AlN", "face": "(000-1)", "contact": "HfOs"}, "name": "HfOs on AlN(000-1)", "semiconductor": "AlN", "semiconductor_face": "(000-1)", "contact": "HfOs", "contact_structure": "relaxed from COD 1523505", "contact_space_group": "Pm-3m", "spin": "none, so any magnetic order is left out", "terminating_element": null, "segregated_element": null, "method": "Periodic cells of alternating semiconductor and contact, each with two interfaces and its own orientation of the contact, which takes the strain. The learned potential PET-MAD chose each cell's endings and arrangement. Our DFT code then relaxed all but the semiconductor's middle in r²SCAN (PAW, 480 eV). A barrier joins r²SCAN's Fermi level to the bulk's HSE06 band edges through the electrostatic potential in that middle, with spin–orbit coupling in the valence edge. It is the named face's, and the interface energy is the mean of that face's and the opposite one's. The interface energy is against the bulk semiconductor and the strained contact, whose strain energy is the learned potential's, at the chemical potentials given, which are in the middle of any range that is left free, and against the pure element for any added atoms. That with no reservoir has each cell at the potentials that favour it least, of those that the two crystals allow. A relaxation has settled once its forces are under 0.12 eV/Å and the next step promises under 0.03 eV, or once they are under 0.35 eV/Å and two steps have gained under 0.03 eV.", "check_against_measurements": {"summary": "This method failed its comparison with measurements on such contacts. Against published electron barriers of 13 contacts on GaN and AlN, it was 1.16 eV off (root mean square), though studies of n-type and p-type layers differ by more than that among themselves. Within one study, the difference between two contacts was 1.00 eV off, which is worse than the 0.42 eV of predicting none. AlGaN₂, BN, most compounds and interface energies are unchecked. That comparison came before the search was made to favour stoichiometric faces, and a rerun of most of its cases was still worse than predicting none. The calculated gaps of GaN and AlN are 3.15 and 5.61 eV, against a measured 3.43 (Liu et al., MRS Proceedings) and 6.02 (Physical Review B 82, 075208, 2010). So these values are this method's, and aren't known to be a real contact's.", "properties": {}}, "notes": ["on this polar face the barrier is rough, as the potential's slope in the semiconductor's middle is followed in a straight line to the face", "every interface is clean and at 0 K; the search lets the outer 3 to 4 Å of each crystal mix, which for a reactive metal can take up most or all of the contact, as that may be only 11 Å thick", "the search is short and can miss the lowest arrangement, and the barriers have no image lowering or band bending", "the k-mesh is shifted to leave out the zone's centre, so states at a band's very edge aren't sampled; a negative barrier means that the Fermi level lies in the band, and its size is rough", "VASP supplied the band edges' small steps from the k-mesh to the true extrema, and the spin–orbit shift", "in choosing the cells, any more or less N than a stoichiometric face has was priced at whichever end of the semiconductor's range of chemical potentials favours it least", "the search could add or remove outer atoms, so the element that meets the contact needn't be the one that usually ends this face"], "caution": "Some of these results are doubtful; see the notes after them.", "electron_barrier_eV": 2.55, "hole_barrier_eV": 3.06, "hse06_band_gap_eV": 5.61, "interface_energy_J_per_m2": 2.53, "interface_energy_with_no_reservoir_J_per_m2": 3.03, "values_are": "means over the cells", "cells_without_a_result": 0, "barrier_standard_error_eV": 0.16, "barrier_standard_error_is": "from these cells' scatter", "chemical_potentials_against_the_elements_eV": {"Al": -1.63, "N": -1.63, "Hf": -0.77, "Os": -0.77}, "cells": [{"contact_face": "(111)", "contact_strains_percent": [3.4, 3.4], "area_angstrom2": 58.5, "formula": "Al61Hf26N63Os21", "electron_barrier_eV": 2.69, "hole_barrier_eV": 2.91, "interface_energy_J_per_m2": 2.12, "rough_electron_barrier_at_the_opposite_face_eV": 2.56, "k_mesh": [4, 4, 1], "largest_force_eV_per_angstrom": 0.101, "relaxation_settled": true, "thickest_mixed_layer_angstrom": 2.1, "contact_atoms": 47, "contact_atoms_over_3.6_angstrom_from_the_semiconductors": 29, "structure_from_the_learned_potential": {"lattice_angstrom": [[6.212, 5.38, 0.0], [-7.765, 2.69, 0.0], [3.27, 0.516, 37.266]], "species": ["Os", "Os", "Os", "Hf", "Hf", "Hf", "Os", "Os", "Os", "Al", "Hf", "Hf", "Hf", "Hf", "Al", "Al", "Al", "Al", "N", "N", "N", "N", "N", "N", "N", "Al", "Al", "Al", "Al", "Al", "Al", "Al", "N", "N", "N", "N", "N", "N", "N", "Al", "Al", "Al", "Al", "Al", "Al", "Al", "N", "N", "N", "N", "N", "N", "N", "Al", "Al", "Al", "Al", "Al", "Al", "Al", "N", "N", "N", "N", "N", "N", "N", "Al", "Al", "Al", "Al", "Al", "Al", "Al", "N", "N", "N", "N", "N", "N", "N", "Al", "Al", "Al", "Al", "Al", "Al", "Al", "N", "N", "N", "N", "N", "N", "N", "Al", "Al", "Al", "Al", "Al", "Al", "Al", "N", "N", "N", "N", "N", "N", "N", "Al", "Al", "Al", "Al", "Al", "Al", "Al", "N", "N", "N", "N", "N", "N", "N", "Al", "Al", "Al", "Al", "Al", "Al", "Al", "N", "N", "N", "N", "N", "N", "N", "Hf", "Hf", "Hf", "Hf", "Os", "Os", "Os", "Hf", "Hf", "Hf", "Os", "Os", "Os", "Hf", "Hf", "Hf", "Os", "Os", "Os", "Hf", "Hf", "Hf", "Os", "Os", "Os", "Hf", "Hf", "Hf", "Os", "Os", "Os", "Hf", "Hf", "Hf"], "cartesian_positions_angstrom": [[0.115, 1.714, -14.841], [1.675, 6.191, -14.772], [-2.986, 5.314, -14.604], [-2.467, 2.707, -13.722], [2.243, 3.455, -13.7], [-0.988, 7.062, -13.69], [-5.102, 3.478, -12.849], [-0.346, 4.354, -12.814], [4.263, 5.382, -12.783], [0.11, 1.65, -12.513], [1.662, 6.214, -12.227], [-3.043, 5.484, -11.14], [-1.609, 2.656, -10.516], [1.563, 2.684, -10.435], [-0.141, 5.293, -10.342], [-4.713, 2.85, -10.338], [6.171, 5.384, -10.324], [3.331, 5.302, -10.269], [1.582, 6.254, -9.93], [-1.587, 6.295, -9.742], [-3.158, 3.681, -9.714], [3.23, 3.555, -9.686], [-6.268, 3.518, -9.56], [-0.05, 3.604, -9.535], [-1.505, 0.861, -9.507], [1.555, 6.274, -7.84], [-1.579, 6.283, -7.809], [-3.1, 3.618, -7.788], [3.139, 3.563, -7.76], [-6.228, 3.566, -7.682], [-0.009, 3.588, -7.66], [-1.546, 0.902, -7.649], [0.002, 5.412, -7.22], [-4.638, 2.673, -7.222], [3.079, 5.367, -7.21], [-3.092, 5.38, -7.17], [1.569, 2.688, -7.172], [-1.574, 2.705, -7.14], [-1.558, 8.045, -7.131], [-4.647, 2.681, -5.283], [-3.099, 5.379, -5.264], [-1.564, 2.698, -5.242], [0.002, 5.398, -5.283], [0.0, -0.015, -5.24], [1.564, 2.69, -5.254], [3.09, 5.374, -5.275], [-6.204, 3.582, -4.696], [3.111, 3.588, -4.688], [-3.115, 3.589, -4.681], [-1.55, 6.267, -4.677], [-1.562, 0.892, -4.695], [0.003, 3.595, -4.702], [1.552, 6.278, -4.692], [-6.212, 3.586, -2.781], [3.106, 3.586, -2.781], [-3.106, 3.586, -2.781], [-1.553, 6.276, -2.781], [-1.553, 0.897, -2.781], [0.0, 3.586, -2.781], [1.553, 6.276, -2.781], [-4.659, 2.69, -2.193], [-3.106, 5.38, -2.193], [-1.553, 2.69, -2.193], [0.0, 5.38, -2.193], [0.0, 0.0, -2.193], [1.553, 2.69, -2.193], [3.106, 5.38, -2.193], [-4.659, 2.69, -0.294], [-3.106, 5.38, -0.294], [-1.553, 2.69, -0.294], [0.0, 5.38, -0.294], [0.0, 0.0, -0.294], [1.553, 2.69, -0.294], [3.106, 5.38, -0.294], [-6.212, 3.586, 0.294], [3.106, 3.586, 0.294], [-3.106, 3.586, 0.294], [-1.553, 6.276, 0.294], [-1.553, 0.897, 0.294], [0.0, 3.586, 0.294], [1.553, 6.276, 0.294], [-6.212, 3.586, 2.193], [3.106, 3.586, 2.193], [-3.106, 3.586, 2.193], [-1.553, 6.276, 2.193], [-1.553, 0.897, 2.193], [0.0, 3.586, 2.193], [1.553, 6.276, 2.193], [-4.659, 2.69, 2.781], [-3.106, 5.38, 2.781], [-1.553, 2.69, 2.781], [0.0, 5.38, 2.781], [0.0, 0.0, 2.781], [1.553, 2.69, 2.781], [3.106, 5.38, 2.781], [-4.661, 2.684, 4.676], [-3.093, 5.379, 4.672], [-1.55, 2.687, 4.668], [-0.002, 5.382, 4.666], [-0.004, 0.002, 4.67], [1.547, 2.693, 4.675], [3.112, 5.379, 4.671], [-6.222, 3.584, 5.269], [3.114, 3.582, 5.26], [-3.1, 3.582, 5.27], [-1.542, 6.286, 5.302], [-1.552, 0.9, 5.304], [-0.013, 3.598, 5.289], [1.551, 6.26, 5.28], [3.123, 3.574, 7.128], [-6.237, 3.584, 7.145], [-3.092, 3.572, 7.145], [1.548, 6.236, 7.162], [-0.031, 3.619, 7.176], [-1.523, 6.303, 7.196], [-1.551, 0.904, 7.201], [-4.665, 2.671, 7.688], [1.538, 2.706, 7.694], [-3.076, 5.37, 7.743], [3.114, 5.345, 7.775], [-1.556, 2.699, 7.844], [-0.008, 0.023, 7.858], [0.0, 5.392, 7.884], [-4.69, 2.605, 9.512], [1.5, 2.721, 9.524], [-3.004, 5.389, 9.585], [3.122, 5.264, 9.645], [-1.558, 2.713, 9.756], [-0.008, 0.085, 9.788], [0.017, 5.418, 9.846], [-6.128, 3.651, 10.212], [3.128, 3.434, 10.223], [-3.209, 3.562, 10.288], [1.654, 6.285, 10.303], [0.036, 3.577, 10.359], [-1.584, 6.346, 10.39], [-1.677, 0.924, 10.403], [-4.659, 4.458, 11.596], [-3.266, 1.457, 12.017], [-2.222, 6.69, 12.525], [0.471, 3.25, 12.523], [-6.471, 3.279, 13.514], [2.894, 4.781, 13.553], [-1.836, 4.06, 13.56], [0.34, 5.866, 14.31], [-1.254, 1.311, 14.397], [-4.378, 4.929, 14.45], [-3.842, 2.203, 15.228], [-2.284, 6.711, 15.293], [0.774, 3.151, 15.31], [2.863, 4.939, 16.192], [-1.767, 4.03, 16.169], [-6.438, 3.12, 16.142], [-4.375, 4.92, 17.106], [-1.265, 1.326, 17.101], [0.288, 5.824, 17.086], [-3.86, 2.227, 17.99], [-2.287, 6.718, 18.008], [0.794, 3.132, 18.006], [2.871, 4.923, 18.935], [-1.786, 4.023, 18.932], [-6.444, 3.125, 18.928], [-4.377, 4.921, 19.808], [-1.269, 1.334, 19.837], [0.287, 5.825, 19.862], [-3.862, 2.229, 20.78], [-2.301, 6.71, 20.774], [0.8, 3.134, 20.772], [2.864, 4.928, 21.681], [-1.787, 4.032, 21.666], [-6.441, 3.12, 21.682]]}, "structure_relaxed_in_r2scan": {"lattice_angstrom": [[6.212, 5.38, 0.0], [-7.765, 2.69, 0.0], [3.012, -0.013, 37.241]], "species": ["Os", "Os", "Os", "Hf", "Hf", "Hf", "Os", "Os", "Os", "Al", "Hf", "Hf", "Hf", "Hf", "Al", "Al", "Al", "Al", "N", "N", "N", "N", "N", "N", "N", "Al", "Al", "Al", "Al", "Al", "Al", "Al", "N", "N", "N", "N", "N", "N", "N", "Al", "Al", "Al", "Al", "Al", "Al", "Al", "N", "N", "N", "N", "N", "N", "N", "Al", "Al", "Al", "Al", "Al", "Al", "Al", "N", "N", "N", "N", "N", "N", "N", "Al", "Al", "Al", "Al", "Al", "Al", "Al", "N", "N", "N", "N", "N", "N", "N", "Al", "Al", "Al", "Al", "Al", "Al", "Al", "N", "N", "N", "N", "N", "N", "N", "Al", "Al", "Al", "Al", "Al", "Al", "Al", "N", "N", "N", "N", "N", "N", "N", "Al", "Al", "Al", "Al", "Al", "Al", "Al", "N", "N", "N", "N", "N", "N", "N", "Al", "Al", "Al", "Al", "Al", "Al", "Al", "N", "N", "N", "N", "N", "N", "N", "Hf", "Hf", "Hf", "Hf", "Os", "Os", "Os", "Hf", "Hf", "Hf", "Os", "Os", "Os", "Hf", "Hf", "Hf", "Os", "Os", "Os", "Hf", "Hf", "Hf", "Os", "Os", "Os", "Hf", "Hf", "Hf", "Os", "Os", "Os", "Hf", "Hf", "Hf"], "cartesian_positions_angstrom": [[0.134, 1.748, -14.835], [1.693, 6.222, -14.75], [-2.969, 5.34, -14.593], [-2.455, 2.734, -13.677], [2.256, 3.478, -13.659], [-0.95, 7.06, -13.645], [-5.063, 3.504, -12.821], [-0.337, 4.388, -12.794], [4.271, 5.364, -12.733], [0.113, 1.644, -12.514], [1.68, 6.233, -12.192], [-3.022, 5.487, -11.24], [-1.631, 2.654, -10.493], [1.576, 2.709, -10.45], [-0.14, 5.292, -10.35], [-4.723, 2.863, -10.339], [6.167, 5.366, -10.333], [3.346, 5.289, -10.27], [1.588, 6.257, -9.915], [-1.578, 6.283, -9.749], [-3.169, 3.661, -9.687], [3.221, 3.556, -9.673], [-6.28, 3.54, -9.566], [-0.05, 3.605, -9.536], [-1.501, 0.862, -9.494], [1.557, 6.275, -7.858], [-1.579, 6.278, -7.834], [-3.104, 3.619, -7.794], [3.141, 3.56, -7.773], [-6.232, 3.57, -7.702], [-0.007, 3.588, -7.678], [-1.544, 0.901, -7.655], [0.004, 5.411, -7.212], [-4.645, 2.673, -7.209], [3.079, 5.368, -7.197], [-3.09, 5.382, -7.157], [1.569, 2.689, -7.16], [-1.572, 2.707, -7.133], [-1.556, 8.042, -7.129], [-4.65, 2.681, -5.289], [-3.099, 5.381, -5.267], [-1.564, 2.699, -5.248], [0.002, 5.398, -5.292], [0.001, -0.016, -5.249], [1.563, 2.691, -5.26], [3.089, 5.375, -5.281], [-6.205, 3.582, -4.687], [3.111, 3.59, -4.679], [-3.115, 3.589, -4.674], [-1.548, 6.268, -4.669], [-1.561, 0.893, -4.687], [0.004, 3.596, -4.692], [1.551, 6.278, -4.684], [-6.212, 3.586, -2.781], [3.106, 3.586, -2.781], [-3.106, 3.586, -2.781], [-1.553, 6.276, -2.781], [-1.553, 0.897, -2.781], [0.0, 3.586, -2.781], [1.553, 6.276, -2.781], [-4.659, 2.69, -2.193], [-3.106, 5.38, -2.193], [-1.553, 2.69, -2.193], [0.0, 5.38, -2.193], [0.0, 0.0, -2.193], [1.553, 2.69, -2.193], [3.106, 5.38, -2.193], [-4.659, 2.69, -0.294], [-3.106, 5.38, -0.294], [-1.553, 2.69, -0.294], [0.0, 5.38, -0.294], [0.0, 0.0, -0.294], [1.553, 2.69, -0.294], [3.106, 5.38, -0.294], [-6.212, 3.586, 0.294], [3.106, 3.586, 0.294], [-3.106, 3.586, 0.294], [-1.553, 6.276, 0.294], [-1.553, 0.897, 0.294], [0.0, 3.586, 0.294], [1.553, 6.276, 0.294], [-6.212, 3.586, 2.193], [3.106, 3.586, 2.193], [-3.106, 3.586, 2.193], [-1.553, 6.276, 2.193], [-1.553, 0.897, 2.193], [0.0, 3.586, 2.193], [1.553, 6.276, 2.193], [-4.659, 2.69, 2.781], [-3.106, 5.38, 2.781], [-1.553, 2.69, 2.781], [0.0, 5.38, 2.781], [0.0, 0.0, 2.781], [1.553, 2.69, 2.781], [3.106, 5.38, 2.781], [-4.662, 2.682, 4.683], [-3.097, 5.38, 4.684], [-1.554, 2.683, 4.685], [-0.0, 5.38, 4.67], [-0.007, 0.005, 4.684], [1.549, 2.696, 4.684], [3.113, 5.384, 4.684], [-6.216, 3.588, 5.255], [3.111, 3.59, 5.255], [-3.107, 3.582, 5.257], [-1.538, 6.282, 5.274], [-1.554, 0.897, 5.307], [-0.011, 3.597, 5.273], [1.55, 6.261, 5.274], [3.11, 3.604, 7.144], [-6.231, 3.58, 7.145], [-3.093, 3.574, 7.147], [1.55, 6.23, 7.174], [-0.04, 3.612, 7.174], [-1.511, 6.298, 7.175], [-1.552, 0.896, 7.254], [-4.665, 2.668, 7.682], [1.536, 2.703, 7.676], [-3.085, 5.387, 7.678], [3.094, 5.36, 7.804], [-1.564, 2.708, 7.806], [0.022, 0.0, 7.81], [0.001, 5.38, 7.856], [-4.674, 2.595, 9.52], [1.484, 2.749, 9.513], [-3.022, 5.415, 9.516], [3.141, 5.349, 9.761], [-1.599, 2.675, 9.763], [0.007, 0.043, 9.77], [0.002, 5.377, 9.85], [-6.129, 3.665, 10.201], [3.127, 3.476, 10.189], [-3.216, 3.623, 10.19], [1.589, 6.296, 10.36], [0.006, 3.543, 10.345], [-1.588, 6.287, 10.353], [-1.558, 0.898, 10.22], [-4.658, 4.478, 11.5], [-4.174, 1.432, 12.483], [-2.21, 6.349, 12.485], [0.266, 2.9, 12.456], [-6.593, 2.638, 13.542], [2.564, 4.357, 13.541], [-2.062, 3.636, 13.549], [0.037, 5.347, 14.413], [-1.508, 0.872, 14.301], [-4.618, 4.445, 14.376], [-4.076, 1.729, 15.274], [-2.528, 6.282, 15.268], [0.51, 2.656, 15.267], [2.637, 4.449, 16.166], [-2.039, 3.536, 16.174], [-6.692, 2.657, 16.169], [-4.62, 4.445, 17.084], [-1.512, 0.857, 17.068], [0.037, 5.343, 17.123], [-4.11, 1.737, 18.006], [-2.538, 6.229, 18.002], [0.554, 2.651, 17.995], [2.626, 4.432, 18.93], [-2.026, 3.537, 18.932], [-6.689, 2.638, 18.939], [-4.62, 4.428, 19.788], [-1.508, 0.844, 19.81], [0.039, 5.322, 19.88], [-4.095, 1.73, 20.777], [-2.546, 6.219, 20.767], [0.556, 2.63, 20.763], [2.631, 4.43, 21.671], [-2.025, 3.519, 21.665], [-6.692, 2.615, 21.687]]}}, {"contact_face": "(111)", "contact_strains_percent": [1.5, 1.5], "area_angstrom2": 75.2, "formula": "Al81Hf29N81Os25", "electron_barrier_eV": 2.72, "hole_barrier_eV": 2.88, "interface_energy_J_per_m2": 2.98, "rough_electron_barrier_at_the_opposite_face_eV": 1.9, "k_mesh": [4, 4, 1], "largest_force_eV_per_angstrom": 0.123, "relaxation_settled": true, "thickest_mixed_layer_angstrom": 0.0, "contact_atoms": 54, "contact_atoms_over_3.6_angstrom_from_the_semiconductors": 37, "structure_from_the_learned_potential": {"lattice_angstrom": [[9.318, 0.0, 0.0], [4.659, 8.069, 0.0], [-3.128, -0.023, 36.057]], "species": ["Os", "Os", "Os", "Os", "Hf", "Hf", "Hf", "Hf", "Os", "Os", "Os", "Os", "Hf", "Hf", "Hf", "Hf", "Os", "Al", "Al", "Al", "Al", "Al", "Al", "Al", "Al", "Al", "N", "N", "N", "N", "N", "N", "N", "N", "N", "Al", "Al", "Al", "Al", "Al", "Al", "Al", "Al", "Al", "N", "N", "N", "N", "N", "N", "N", "N", "N", "Al", "Al", "Al", "Al", "Al", "Al", "Al", "Al", "Al", "N", "N", "N", "N", "N", "N", "N", "N", "N", "Al", "Al", "Al", "Al", "Al", "Al", "Al", "Al", "Al", "N", "N", "N", "N", "N", "N", "N", "N", "N", "Al", "Al", "Al", "Al", "Al", "Al", "Al", "Al", "Al", "N", "N", "N", "N", "N", "N", "N", "N", "N", "Al", "Al", "Al", "Al", "Al", "Al", "Al", "Al", "Al", "N", "N", "N", "N", "N", "N", "N", "N", "N", "Al", "Al", "Al", "Al", "Al", "Al", "Al", "Al", "Al", "N", "N", "N", "N", "N", "N", "N", "N", "N", "Al", "Al", "Al", "Al", "Al", "Al", "Al", "Al", "Al", "N", "N", "N", "N", "N", "N", "N", "N", "N", "Al", "Al", "Al", "Al", "Al", "Al", "Al", "Al", "Al", "N", "N", "N", "N", "N", "N", "N", "N", "N", "Hf", "Hf", "Hf", "Hf", "Hf", "Os", "Os", "Os", "Os", "Hf", "Hf", "Hf", "Hf", "Os", "Os", "Os", "Os", "Hf", "Hf", "Hf", "Hf", "Os", "Os", "Os", "Os", "Hf", "Hf", "Hf", "Hf", "Os", "Os", "Os", "Os", "Hf", "Hf", "Hf", "Hf"], "cartesian_positions_angstrom": [[6.214, 7.171, -15.18], [10.872, 7.157, -15.157], [3.873, 3.141, -15.157], [8.554, 3.141, -15.157], [6.214, 1.791, -14.367], [1.555, 1.785, -14.188], [3.889, 5.829, -14.188], [8.536, 5.829, -14.186], [8.594, 0.417, -13.321], [3.832, 0.417, -13.318], [6.213, 4.542, -13.318], [10.871, 4.483, -13.148], [6.212, 7.173, -12.547], [10.873, 7.209, -12.52], [3.917, 3.116, -12.518], [8.511, 3.114, -12.518], [6.216, 1.79, -11.899], [12.401, 5.364, -10.457], [9.345, 5.365, -10.456], [10.873, 2.716, -10.452], [6.213, 5.211, -10.411], [3.255, 0.084, -10.412], [9.175, 0.082, -10.403], [4.789, 2.614, -9.914], [6.214, 0.146, -9.914], [7.639, 2.616, -9.914], [7.759, 6.279, -9.866], [1.555, 0.887, -9.864], [4.668, 6.279, -9.864], [9.286, 3.566, -9.789], [10.874, 6.314, -9.789], [3.142, 3.566, -9.789], [6.213, 3.665, -9.391], [4.592, 0.856, -9.391], [7.834, 0.857, -9.39], [7.747, 6.286, -7.855], [1.554, 0.876, -7.853], [4.676, 6.285, -7.853], [9.326, 3.591, -7.785], [10.871, 6.268, -7.785], [3.1, 3.591, -7.785], [6.213, 3.636, -7.552], [4.618, 0.872, -7.552], [7.808, 0.872, -7.551], [9.308, 5.385, -7.252], [1.554, 2.678, -7.252], [3.116, 5.384, -7.251], [7.711, 8.037, -7.161], [6.212, 5.442, -7.161], [4.714, 8.037, -7.161], [4.631, 2.706, -7.134], [7.794, 2.706, -7.133], [10.872, 8.036, -7.133], [0.031, -0.018, -5.258], [10.872, 2.684, -5.293], [12.429, 5.382, -5.292], [7.736, 8.052, -5.258], [4.64, 2.701, -5.227], [6.213, 5.414, -5.258], [10.872, 8.047, -5.226], [7.785, 2.701, -5.227], [9.314, 5.382, -5.293], [7.775, 0.89, -4.704], [9.334, 3.595, -4.698], [10.871, 6.257, -4.698], [1.553, 0.906, -4.68], [3.091, 3.595, -4.698], [4.65, 6.27, -4.68], [4.649, 0.89, -4.704], [6.212, 3.597, -4.704], [7.774, 6.27, -4.68], [7.765, 0.897, -2.781], [9.318, 3.586, -2.781], [10.871, 6.276, -2.781], [1.553, 0.897, -2.781], [3.106, 3.586, -2.781], [4.659, 6.276, -2.781], [4.659, 0.897, -2.781], [6.212, 3.586, -2.781], [7.765, 6.276, -2.781], [0.0, 0.0, -2.193], [10.871, 2.69, -2.193], [12.424, 5.38, -2.193], [7.765, 8.069, -2.193], [4.659, 2.69, -2.193], [6.212, 5.38, -2.193], [10.871, 8.069, -2.193], [7.765, 2.69, -2.193], [9.318, 5.38, -2.193], [0.0, 0.0, -0.294], [10.871, 2.69, -0.294], [12.424, 5.38, -0.294], [7.765, 8.069, -0.294], [4.659, 2.69, -0.294], [6.212, 5.38, -0.294], [10.871, 8.069, -0.294], [7.765, 2.69, -0.294], [9.318, 5.38, -0.294], [7.765, 0.897, 0.294], [9.318, 3.586, 0.294], [10.871, 6.276, 0.294], [1.553, 0.897, 0.294], [3.106, 3.586, 0.294], [4.659, 6.276, 0.294], [4.659, 0.897, 0.294], [6.212, 3.586, 0.294], [7.765, 6.276, 0.294], [7.765, 0.897, 2.193], [9.318, 3.586, 2.193], [10.871, 6.276, 2.193], [1.553, 0.897, 2.193], [3.106, 3.586, 2.193], [4.659, 6.276, 2.193], [4.659, 0.897, 2.193], [6.212, 3.586, 2.193], [7.765, 6.276, 2.193], [0.0, 0.0, 2.781], [10.871, 2.69, 2.781], [12.424, 5.38, 2.781], [7.765, 8.069, 2.781], [4.659, 2.69, 2.781], [6.212, 5.38, 2.781], [10.871, 8.069, 2.781], [7.765, 2.69, 2.781], [9.318, 5.38, 2.781], [-0.006, -0.004, 4.675], [10.863, 2.695, 4.672], [12.425, 5.388, 4.675], [7.766, 8.06, 4.672], [4.668, 2.695, 4.672], [6.212, 5.38, 4.671], [10.879, 8.065, 4.675], [7.766, 2.689, 4.671], [9.32, 5.38, 4.671], [7.765, 0.901, 5.302], [9.303, 3.595, 5.29], [10.866, 6.273, 5.303], [1.548, 0.893, 5.249], [3.106, 3.593, 5.248], [4.664, 6.273, 5.303], [4.665, 0.893, 5.248], [6.228, 3.595, 5.29], [7.765, 6.258, 5.291], [4.676, 0.886, 7.114], [3.106, 3.607, 7.114], [1.536, 0.887, 7.114], [6.252, 3.61, 7.178], [9.278, 3.611, 7.179], [7.765, 6.228, 7.179], [7.765, 0.903, 7.204], [10.865, 6.273, 7.206], [4.665, 6.273, 7.206], [7.765, 8.047, 7.664], [4.676, 2.7, 7.663], [10.853, 2.701, 7.665], [6.202, 0.006, 7.796], [0.011, 0.006, 7.797], [3.106, 5.368, 7.797], [7.765, 2.684, 7.882], [6.207, 5.382, 7.884], [9.324, 5.382, 7.887], [7.766, 7.961, 9.476], [4.751, 2.744, 9.476], [10.779, 2.744, 9.478], [6.195, 0.012, 9.688], [3.108, 5.36, 9.691], [0.02, 0.012, 9.691], [7.765, 2.63, 9.838], [6.16, 5.409, 9.844], [9.37, 5.409, 9.849], [4.579, 0.944, 10.157], [1.635, 0.944, 10.16], [3.106, 3.493, 10.164], [6.177, 3.564, 10.366], [9.351, 3.563, 10.368], [7.763, 6.317, 10.37], [7.765, 0.789, 10.387], [4.565, 6.332, 10.391], [10.966, 6.332, 10.393], [3.107, 1.787, 11.37], [12.416, 7.177, 12.113], [5.779, 3.317, 12.505], [9.733, 3.309, 12.512], [7.748, 6.766, 12.52], [5.458, 5.782, 13.565], [7.749, 1.801, 13.565], [10.036, 5.78, 13.571], [3.087, 1.761, 13.78], [3.09, 4.491, 14.296], [5.448, 0.41, 14.3], [0.728, 0.408, 14.306], [7.749, 4.46, 14.534], [12.405, 7.145, 15.256], [5.408, 3.105, 15.362], [10.084, 3.105, 15.365], [7.746, 7.158, 15.367], [3.087, 1.768, 16.295], [5.392, 5.815, 16.226], [7.746, 1.742, 16.228], [10.1, 5.815, 16.226], [5.428, 0.415, 17.161], [7.745, 4.457, 17.228], [0.744, 0.415, 17.161], [3.086, 4.47, 17.16], [10.066, 3.119, 18.09], [12.404, 7.148, 18.069], [5.424, 3.119, 18.089], [7.745, 7.137, 18.09], [3.085, 1.767, 19.011], [5.415, 5.802, 19.061], [7.744, 1.768, 19.06], [10.073, 5.802, 19.061], [7.744, 4.459, 19.988], [5.436, 0.412, 19.938], [3.085, 4.482, 19.939], [0.735, 0.411, 19.938]]}, "structure_relaxed_in_r2scan": {"lattice_angstrom": [[9.318, 0.0, 0.0], [4.659, 8.069, 0.0], [-3.105, -0.007, 36.012]], "species": ["Os", "Os", "Os", "Os", "Hf", "Hf", "Hf", "Hf", "Os", "Os", "Os", "Os", "Hf", "Hf", "Hf", "Hf", "Os", "Al", "Al", "Al", "Al", "Al", "Al", "Al", "Al", "Al", "N", "N", "N", "N", "N", "N", "N", "N", "N", "Al", "Al", "Al", "Al", "Al", "Al", "Al", "Al", "Al", "N", "N", "N", "N", "N", "N", "N", "N", "N", "Al", "Al", "Al", "Al", "Al", "Al", "Al", "Al", "Al", "N", "N", "N", "N", "N", "N", "N", "N", "N", "Al", "Al", "Al", "Al", "Al", "Al", "Al", "Al", "Al", "N", "N", "N", "N", "N", "N", "N", "N", "N", "Al", "Al", "Al", "Al", "Al", "Al", "Al", "Al", "Al", "N", "N", "N", "N", "N", "N", "N", "N", "N", "Al", "Al", "Al", "Al", "Al", "Al", "Al", "Al", "Al", "N", "N", "N", "N", "N", "N", "N", "N", "N", "Al", "Al", "Al", "Al", "Al", "Al", "Al", "Al", "Al", "N", "N", "N", "N", "N", "N", "N", "N", "N", "Al", "Al", "Al", "Al", "Al", "Al", "Al", "Al", "Al", "N", "N", "N", "N", "N", "N", "N", "N", "N", "Al", "Al", "Al", "Al", "Al", "Al", "Al", "Al", "Al", "N", "N", "N", "N", "N", "N", "N", "N", "N", "Hf", "Hf", "Hf", "Hf", "Hf", "Os", "Os", "Os", "Os", "Hf", "Hf", "Hf", "Hf", "Os", "Os", "Os", "Os", "Hf", "Hf", "Hf", "Hf", "Os", "Os", "Os", "Os", "Hf", "Hf", "Hf", "Hf", "Os", "Os", "Os", "Os", "Hf", "Hf", "Hf", "Hf"], "cartesian_positions_angstrom": [[6.213, 7.174, -15.136], [10.873, 7.154, -15.139], [3.867, 3.15, -15.139], [8.566, 3.152, -15.138], [6.214, 1.794, -14.352], [1.555, 1.782, -14.127], [3.896, 5.836, -14.129], [8.532, 5.836, -14.126], [8.607, 0.414, -13.25], [3.817, 0.411, -13.24], [6.215, 4.558, -13.25], [10.872, 4.484, -13.136], [6.213, 7.174, -12.51], [10.875, 7.207, -12.501], [3.914, 3.125, -12.501], [8.515, 3.122, -12.503], [6.213, 1.794, -11.92], [12.418, 5.376, -10.51], [9.325, 5.377, -10.509], [10.872, 2.697, -10.509], [6.213, 5.218, -10.4], [3.246, 0.081, -10.397], [9.178, 0.082, -10.399], [4.804, 2.603, -9.956], [6.209, 0.169, -9.956], [7.62, 2.606, -9.955], [7.758, 6.28, -9.831], [1.553, 0.888, -9.831], [4.667, 6.281, -9.833], [9.276, 3.562, -9.822], [10.871, 6.326, -9.821], [3.149, 3.562, -9.821], [6.211, 3.66, -9.382], [4.593, 0.859, -9.378], [7.828, 0.86, -9.382], [7.748, 6.286, -7.869], [1.553, 0.878, -7.869], [4.675, 6.286, -7.87], [9.322, 3.589, -7.832], [10.871, 6.272, -7.832], [3.102, 3.589, -7.832], [6.212, 3.631, -7.564], [4.62, 0.874, -7.561], [7.803, 0.874, -7.564], [9.313, 5.382, -7.253], [1.553, 2.685, -7.253], [3.11, 5.382, -7.253], [7.711, 8.038, -7.148], [6.211, 5.44, -7.149], [4.711, 8.039, -7.149], [4.627, 2.709, -7.116], [7.797, 2.708, -7.117], [10.871, 8.032, -7.116], [0.03, -0.017, -5.265], [10.871, 2.688, -5.311], [12.425, 5.381, -5.311], [7.735, 8.052, -5.264], [4.638, 2.702, -5.231], [6.212, 5.414, -5.265], [10.871, 8.044, -5.231], [7.786, 2.702, -5.232], [9.316, 5.381, -5.311], [7.775, 0.891, -4.689], [9.335, 3.596, -4.688], [10.871, 6.256, -4.688], [1.553, 0.909, -4.674], [3.089, 3.596, -4.688], [4.648, 6.27, -4.674], [4.649, 0.891, -4.69], [6.212, 3.598, -4.689], [7.776, 6.27, -4.674], [7.765, 0.897, -2.781], [9.318, 3.586, -2.781], [10.871, 6.276, -2.781], [1.553, 0.897, -2.781], [3.106, 3.586, -2.781], [4.659, 6.276, -2.781], [4.659, 0.897, -2.781], [6.212, 3.586, -2.781], [7.765, 6.276, -2.781], [0.0, 0.0, -2.193], [10.871, 2.69, -2.193], [12.424, 5.38, -2.193], [7.765, 8.069, -2.193], [4.659, 2.69, -2.193], [6.212, 5.38, -2.193], [10.871, 8.069, -2.193], [7.765, 2.69, -2.193], [9.318, 5.38, -2.193], [0.0, 0.0, -0.294], [10.871, 2.69, -0.294], [12.424, 5.38, -0.294], [7.765, 8.069, -0.294], [4.659, 2.69, -0.294], [6.212, 5.38, -0.294], [10.871, 8.069, -0.294], [7.765, 2.69, -0.294], [9.318, 5.38, -0.294], [7.765, 0.897, 0.294], [9.318, 3.586, 0.294], [10.871, 6.276, 0.294], [1.553, 0.897, 0.294], [3.106, 3.586, 0.294], [4.659, 6.276, 0.294], [4.659, 0.897, 0.294], [6.212, 3.586, 0.294], [7.765, 6.276, 0.294], [7.765, 0.897, 2.193], [9.318, 3.586, 2.193], [10.871, 6.276, 2.193], [1.553, 0.897, 2.193], [3.106, 3.586, 2.193], [4.659, 6.276, 2.193], [4.659, 0.897, 2.193], [6.212, 3.586, 2.193], [7.765, 6.276, 2.193], [0.0, 0.0, 2.781], [10.871, 2.69, 2.781], [12.424, 5.38, 2.781], [7.765, 8.069, 2.781], [4.659, 2.69, 2.781], [6.212, 5.38, 2.781], [10.871, 8.069, 2.781], [7.765, 2.69, 2.781], [9.318, 5.38, 2.781], [-0.007, -0.004, 4.688], [10.862, 2.694, 4.684], [12.424, 5.388, 4.688], [7.764, 8.059, 4.684], [4.667, 2.695, 4.684], [6.21, 5.38, 4.68], [10.878, 8.065, 4.689], [7.765, 2.688, 4.68], [9.319, 5.38, 4.68], [7.765, 0.903, 5.29], [9.302, 3.596, 5.275], [10.865, 6.273, 5.289], [1.549, 0.894, 5.239], [3.106, 3.59, 5.238], [4.664, 6.273, 5.29], [4.662, 0.894, 5.238], [6.228, 3.596, 5.275], [7.765, 6.257, 5.275], [4.678, 0.884, 7.122], [3.105, 3.609, 7.122], [1.532, 0.884, 7.124], [6.256, 3.612, 7.178], [9.273, 3.612, 7.179], [7.764, 6.225, 7.179], [7.765, 0.902, 7.215], [10.865, 6.273, 7.214], [4.664, 6.274, 7.215], [7.764, 8.044, 7.637], [4.68, 2.702, 7.635], [10.849, 2.702, 7.637], [6.201, 0.006, 7.764], [0.009, 0.005, 7.768], [3.106, 5.368, 7.763], [7.764, 2.688, 7.858], [6.21, 5.38, 7.858], [9.319, 5.38, 7.857], [7.763, 7.96, 9.463], [4.754, 2.745, 9.461], [10.775, 2.743, 9.463], [6.202, 0.005, 9.69], [3.105, 5.368, 9.689], [0.006, 0.004, 9.698], [7.764, 2.632, 9.854], [6.161, 5.408, 9.856], [9.368, 5.408, 9.854], [4.583, 0.94, 10.107], [1.628, 0.94, 10.112], [3.106, 3.498, 10.108], [6.168, 3.561, 10.361], [9.36, 3.562, 10.362], [7.765, 6.325, 10.363], [7.761, 0.806, 10.326], [4.577, 6.319, 10.328], [10.951, 6.322, 10.324], [3.109, 1.793, 11.32], [12.404, 7.154, 12.191], [5.75, 3.314, 12.506], [9.785, 3.315, 12.505], [7.768, 6.812, 12.508], [5.484, 5.792, 13.585], [7.764, 1.84, 13.584], [10.051, 5.795, 13.589], [3.114, 1.788, 13.742], [3.107, 4.482, 14.275], [5.443, 0.438, 14.276], [0.77, 0.438, 14.284], [7.767, 4.477, 14.523], [12.423, 7.164, 15.255], [5.422, 3.122, 15.354], [10.104, 3.121, 15.356], [7.761, 7.178, 15.356], [3.104, 1.784, 16.276], [5.407, 5.836, 16.223], [7.765, 1.753, 16.222], [10.12, 5.835, 16.231], [5.443, 0.434, 17.16], [7.765, 4.475, 17.232], [0.768, 0.436, 17.167], [3.105, 4.485, 17.159], [10.082, 3.134, 18.076], [12.424, 7.166, 18.051], [5.449, 3.138, 18.074], [7.762, 7.152, 18.076], [3.11, 1.788, 18.992], [5.435, 5.82, 19.059], [7.765, 1.785, 19.059], [10.094, 5.82, 19.058], [7.767, 4.476, 19.984], [5.457, 0.43, 19.928], [3.108, 4.499, 19.928], [0.756, 0.429, 19.931]]}}, {"contact_face": "(110)", "contact_strains_percent": [4.7, -6.2], "area_angstrom2": 58.5, "formula": "Al63Hf24N63Os22", "electron_barrier_eV": 2.22, "hole_barrier_eV": 3.38, "interface_energy_J_per_m2": 2.49, "rough_electron_barrier_at_the_opposite_face_eV": 2.96, "k_mesh": [6, 4, 1], "largest_force_eV_per_angstrom": 0.053, "relaxation_settled": true, "thickest_mixed_layer_angstrom": 0.0, "contact_atoms": 46, "contact_atoms_over_3.6_angstrom_from_the_semiconductors": 32, "structure_from_the_learned_potential": {"lattice_angstrom": [[4.659, 2.69, 0.0], [-7.765, 8.069, 0.0], [4.46, -2.605, 36.756]], "species": ["Hf", "Hf", "Hf", "Hf", "Os", "Os", "Os", "Os", "Os", "Hf", "Hf", "Os", "Os", "Hf", "Hf", "Os", "Al", "Al", "Al", "Al", "Al", "Al", "Al", "N", "N", "N", "N", "N", "N", "N", "Al", "Al", "Al", "Al", "Al", "Al", "Al", "N", "N", "N", "N", "N", "N", "N", "Al", "Al", "Al", "Al", "Al", "Al", "Al", "N", "N", "N", "N", "N", "N", "N", "Al", "Al", "Al", "Al", "Al", "Al", "Al", "N", "N", "N", "N", "N", "N", "N", "Al", "Al", "Al", "Al", "Al", "Al", "Al", "N", "N", "N", "N", "N", "N", "N", "Al", "Al", "Al", "Al", "Al", "Al", "Al", "N", "N", "N", "N", "N", "N", "N", "Al", "Al", "Al", "Al", "Al", "Al", "Al", "N", "N", "N", "N", "N", "N", "N", "Al", "Al", "Al", "Al", "Al", "Al", "Al", "N", "N", "N", "N", "N", "N", "N", "Al", "Al", "Al", "Al", "Al", "Al", "Al", "N", "N", "N", "N", "N", "N", "N", "Hf", "Hf", "Hf", "Hf", "Os", "Os", "Hf", "Os", "Os", "Os", "Os", "Hf", "Hf", "Hf", "Hf", "Os", "Hf", "Os", "Hf", "Os", "Hf", "Os", "Hf", "Os", "Hf", "Os", "Hf", "Os", "Hf", "Os"], "cartesian_positions_angstrom": [[-3.063, 3.496, -15.187], [0.059, 2.116, -15.184], [-1.494, 7.537, -15.163], [-4.612, 8.865, -15.166], [-0.723, 4.843, -15.206], [2.374, 3.463, -15.202], [-6.933, 7.506, -15.18], [-3.823, 6.197, -15.174], [-1.547, 2.819, -13.045], [-2.18, 5.516, -12.857], [0.792, 4.137, -12.84], [0.154, 6.844, -12.86], [1.541, 1.447, -12.851], [3.815, 2.872, -12.826], [-5.335, 6.815, -12.828], [-3.049, 8.221, -12.827], [-1.545, 2.714, -10.458], [-1.672, 7.998, -10.382], [1.626, 2.615, -10.342], [-0.034, 5.475, -10.31], [-4.586, 8.157, -10.282], [-3.294, 5.301, -10.198], [-7.603, 8.057, -10.039], [0.056, 3.612, -9.798], [3.193, 3.576, -9.748], [-4.79, 6.309, -9.718], [-1.672, 6.223, -9.71], [-3.105, 3.543, -9.626], [-3.08, 8.96, -9.556], [-6.108, 8.991, -9.544], [0.014, 3.596, -7.833], [3.122, 3.603, -7.787], [-4.707, 6.283, -7.761], [-1.586, 6.26, -7.77], [-3.104, 3.567, -7.746], [-3.101, 8.947, -7.672], [1.592, 0.92, -7.664], [-1.525, 2.695, -7.203], [-0.02, 5.371, -7.204], [-3.142, 5.376, -7.198], [1.566, 2.729, -7.184], [0.008, 0.01, -7.173], [-1.553, 8.041, -7.154], [-4.652, 8.051, -7.122], [-4.656, 8.06, -5.233], [-3.115, 5.375, -5.278], [-1.547, 8.056, -5.253], [-1.542, 2.694, -5.284], [-0.007, 5.373, -5.285], [-0.002, 0.008, -5.257], [1.555, 2.712, -5.27], [1.554, 0.908, -4.69], [-4.66, 6.267, -4.673], [-3.1, 8.969, -4.684], [-3.108, 3.58, -4.703], [-1.559, 6.264, -4.687], [3.108, 3.594, -4.684], [-0.0, 3.589, -4.684], [1.553, 0.897, -2.781], [-4.659, 6.276, -2.781], [-3.106, 8.966, -2.781], [-3.106, 3.586, -2.781], [-1.553, 6.276, -2.781], [3.106, 3.586, -2.781], [0.0, 3.586, -2.781], [-4.659, 8.069, -2.193], [-3.106, 5.38, -2.193], [-1.553, 8.069, -2.193], [-1.553, 2.69, -2.193], [0.0, 5.38, -2.193], [0.0, 0.0, -2.193], [1.553, 2.69, -2.193], [-4.659, 8.069, -0.294], [-3.106, 5.38, -0.294], [-1.553, 8.069, -0.294], [-1.553, 2.69, -0.294], [0.0, 5.38, -0.294], [0.0, 0.0, -0.294], [1.553, 2.69, -0.294], [1.553, 0.897, 0.294], [-4.659, 6.276, 0.294], [-3.106, 8.966, 0.294], [-3.106, 3.586, 0.294], [-1.553, 6.276, 0.294], [3.106, 3.586, 0.294], [0.0, 3.586, 0.294], [1.553, 0.897, 2.193], [-4.659, 6.276, 2.193], [-3.106, 8.966, 2.193], [-3.106, 3.586, 2.193], [-1.553, 6.276, 2.193], [3.106, 3.586, 2.193], [0.0, 3.586, 2.193], [-4.659, 8.069, 2.781], [-3.106, 5.38, 2.781], [-1.553, 8.069, 2.781], [-1.553, 2.69, 2.781], [0.0, 5.38, 2.781], [0.0, 0.0, 2.781], [1.553, 2.69, 2.781], [-4.657, 8.07, 4.679], [-3.105, 5.383, 4.662], [-1.551, 8.07, 4.673], [-1.554, 2.688, 4.669], [-0.003, 5.383, 4.667], [0.002, -0.001, 4.673], [1.557, 2.685, 4.668], [1.551, 0.896, 5.29], [-4.652, 6.27, 5.29], [-3.101, 8.964, 5.289], [-3.11, 3.595, 5.275], [-1.559, 6.276, 5.29], [3.106, 3.584, 5.282], [0.002, 3.588, 5.265], [0.011, 3.582, 7.134], [-3.112, 3.609, 7.148], [3.101, 3.575, 7.166], [-4.642, 6.27, 7.173], [-1.562, 6.281, 7.171], [-3.1, 8.964, 7.175], [1.541, 0.895, 7.181], [-1.563, 2.708, 7.733], [-4.659, 8.059, 7.768], [-0.002, 5.382, 7.757], [1.545, 2.696, 7.792], [-1.531, 8.068, 7.8], [-3.118, 10.747, 7.8], [-3.091, 5.376, 7.858], [-1.569, 2.727, 9.57], [-0.009, 5.333, 9.597], [-4.678, 8.074, 9.628], [-1.49, 8.097, 9.672], [-3.134, 10.731, 9.69], [1.547, 2.709, 9.696], [-3.048, 5.353, 9.768], [-6.223, 8.955, 10.224], [3.115, 3.648, 10.261], [-0.042, 3.584, 10.261], [-3.114, 8.899, 10.283], [-4.594, 6.306, 10.354], [-3.147, 3.533, 10.395], [-1.504, 6.299, 10.411], [-2.976, 7.638, 12.105], [0.034, 6.37, 12.16], [2.818, 4.566, 12.221], [1.498, 0.959, 12.338], [0.434, 3.487, 12.351], [-5.324, 6.316, 12.406], [-1.008, 4.243, 14.465], [-1.637, 6.974, 14.53], [1.351, 5.551, 14.527], [-0.201, 1.539, 14.548], [-4.755, 8.283, 14.563], [-3.949, 5.621, 14.536], [-2.474, 9.649, 14.572], [2.166, 2.856, 14.649], [-3.242, 7.611, 16.901], [-5.571, 6.269, 16.886], [-0.15, 6.26, 16.871], [-2.472, 4.911, 16.887], [1.402, 0.878, 16.934], [3.742, 2.224, 16.925], [-1.716, 2.228, 16.897], [0.604, 3.569, 16.886], [-4.025, 5.576, 19.226], [-1.697, 6.922, 19.218], [-0.926, 4.247, 19.229], [1.403, 5.59, 19.223], [-2.477, 9.619, 19.242], [-4.803, 8.272, 19.232], [2.181, 2.909, 19.245], [-0.153, 1.567, 19.233]]}, "structure_relaxed_in_r2scan": {"lattice_angstrom": [[4.659, 2.69, 0.0], [-7.765, 8.069, 0.0], [4.464, -2.657, 36.689]], "species": ["Hf", "Hf", "Hf", "Hf", "Os", "Os", "Os", "Os", "Os", "Hf", "Hf", "Os", "Os", "Hf", "Hf", "Os", "Al", "Al", "Al", "Al", "Al", "Al", "Al", "N", "N", "N", "N", "N", "N", "N", "Al", "Al", "Al", "Al", "Al", "Al", "Al", "N", "N", "N", "N", "N", "N", "N", "Al", "Al", "Al", "Al", "Al", "Al", "Al", "N", "N", "N", "N", "N", "N", "N", "Al", "Al", "Al", "Al", "Al", "Al", "Al", "N", "N", "N", "N", "N", "N", "N", "Al", "Al", "Al", "Al", "Al", "Al", "Al", "N", "N", "N", "N", "N", "N", "N", "Al", "Al", "Al", "Al", "Al", "Al", "Al", "N", "N", "N", "N", "N", "N", "N", "Al", "Al", "Al", "Al", "Al", "Al", "Al", "N", "N", "N", "N", "N", "N", "N", "Al", "Al", "Al", "Al", "Al", "Al", "Al", "N", "N", "N", "N", "N", "N", "N", "Al", "Al", "Al", "Al", "Al", "Al", "Al", "N", "N", "N", "N", "N", "N", "N", "Hf", "Hf", "Hf", "Hf", "Os", "Os", "Hf", "Os", "Os", "Os", "Os", "Hf", "Hf", "Hf", "Hf", "Os", "Hf", "Os", "Hf", "Os", "Hf", "Os", "Hf", "Os", "Hf", "Os", "Hf", "Os", "Hf", "Os"], "cartesian_positions_angstrom": [[-3.06, 3.593, -15.145], [0.059, 2.204, -15.147], [-1.475, 7.633, -15.112], [-4.609, 8.957, -15.112], [-0.713, 4.937, -15.193], [2.372, 3.56, -15.201], [-6.93, 7.598, -15.146], [-3.808, 6.288, -15.141], [-1.545, 2.912, -13.015], [-2.143, 5.63, -12.806], [0.791, 4.212, -12.803], [0.211, 6.93, -12.834], [1.534, 1.537, -12.871], [3.79, 2.966, -12.77], [-5.323, 6.902, -12.781], [-3.051, 8.323, -12.804], [-1.542, 2.729, -10.449], [-1.693, 8.02, -10.382], [1.627, 2.616, -10.348], [-0.04, 5.477, -10.316], [-4.571, 8.144, -10.239], [-3.32, 5.296, -10.25], [-7.584, 8.034, -10.077], [0.068, 3.617, -9.792], [3.208, 3.574, -9.766], [-4.794, 6.298, -9.694], [-1.684, 6.228, -9.734], [-3.113, 3.548, -9.624], [-3.081, 8.963, -9.514], [-6.108, 8.986, -9.542], [0.02, 3.594, -7.85], [3.132, 3.594, -7.816], [-4.711, 6.274, -7.768], [-1.595, 6.255, -7.797], [-3.106, 3.567, -7.763], [-3.102, 8.947, -7.664], [1.591, 0.914, -7.681], [-1.523, 2.689, -7.207], [-0.025, 5.371, -7.204], [-3.143, 5.374, -7.189], [1.572, 2.727, -7.182], [0.01, 0.012, -7.153], [-1.555, 8.031, -7.142], [-4.656, 8.045, -7.111], [-4.659, 8.056, -5.236], [-3.114, 5.372, -5.284], [-1.548, 8.05, -5.255], [-1.542, 2.69, -5.296], [-0.01, 5.37, -5.295], [-0.002, 0.009, -5.258], [1.556, 2.711, -5.278], [1.555, 0.909, -4.68], [-4.66, 6.263, -4.665], [-3.101, 8.966, -4.676], [-3.108, 3.576, -4.698], [-1.559, 6.26, -4.677], [3.108, 3.595, -4.676], [-0.001, 3.586, -4.681], [1.553, 0.897, -2.781], [-4.659, 6.276, -2.781], [-3.106, 8.966, -2.781], [-3.106, 3.586, -2.781], [-1.553, 6.276, -2.781], [3.106, 3.586, -2.781], [0.0, 3.586, -2.781], [-4.659, 8.069, -2.193], [-3.106, 5.38, -2.193], [-1.553, 8.069, -2.193], [-1.553, 2.69, -2.193], [0.0, 5.38, -2.193], [0.0, 0.0, -2.193], [1.553, 2.69, -2.193], [-4.659, 8.069, -0.294], [-3.106, 5.38, -0.294], [-1.553, 8.069, -0.294], [-1.553, 2.69, -0.294], [0.0, 5.38, -0.294], [0.0, 0.0, -0.294], [1.553, 2.69, -0.294], [1.553, 0.897, 0.294], [-4.659, 6.276, 0.294], [-3.106, 8.966, 0.294], [-3.106, 3.586, 0.294], [-1.553, 6.276, 0.294], [3.106, 3.586, 0.294], [0.0, 3.586, 0.294], [1.553, 0.897, 2.193], [-4.659, 6.276, 2.193], [-3.106, 8.966, 2.193], [-3.106, 3.586, 2.193], [-1.553, 6.276, 2.193], [3.106, 3.586, 2.193], [0.0, 3.586, 2.193], [-4.659, 8.069, 2.781], [-3.106, 5.38, 2.781], [-1.553, 8.069, 2.781], [-1.553, 2.69, 2.781], [0.0, 5.38, 2.781], [0.0, 0.0, 2.781], [1.553, 2.69, 2.781], [-4.66, 8.068, 4.689], [-3.108, 5.382, 4.67], [-1.552, 8.069, 4.683], [-1.554, 2.687, 4.678], [-0.004, 5.382, 4.675], [0.0, -0.004, 4.681], [1.555, 2.683, 4.676], [1.548, 0.893, 5.28], [-4.654, 6.269, 5.282], [-3.103, 8.962, 5.28], [-3.11, 3.593, 5.262], [-1.56, 6.274, 5.276], [3.105, 3.583, 5.268], [0.002, 3.587, 5.257], [0.01, 3.582, 7.143], [-3.112, 3.607, 7.15], [3.102, 3.571, 7.166], [-4.646, 6.265, 7.186], [-1.562, 6.276, 7.173], [-3.106, 8.96, 7.185], [1.54, 0.891, 7.189], [-1.564, 2.7, 7.703], [-4.664, 8.057, 7.747], [0.001, 5.382, 7.734], [1.547, 2.693, 7.762], [-1.542, 8.06, 7.774], [-3.121, 10.747, 7.779], [-3.09, 5.374, 7.825], [-1.571, 2.723, 9.558], [-0.001, 5.332, 9.602], [-4.683, 8.057, 9.639], [-1.502, 8.082, 9.673], [-3.151, 10.726, 9.698], [1.54, 2.71, 9.686], [-3.05, 5.354, 9.771], [-6.233, 8.959, 10.192], [3.098, 3.65, 10.248], [-0.041, 3.577, 10.204], [-3.122, 8.898, 10.249], [-4.611, 6.286, 10.273], [-3.139, 3.536, 10.351], [-1.492, 6.29, 10.368], [-3.011, 7.69, 12.137], [-0.007, 6.404, 12.159], [2.858, 4.647, 12.215], [1.511, 0.952, 12.3], [0.467, 3.528, 12.352], [-5.339, 6.393, 12.397], [-0.994, 4.3, 14.431], [-1.63, 7.001, 14.529], [1.386, 5.603, 14.528], [-0.174, 1.574, 14.57], [-4.765, 8.334, 14.594], [-3.933, 5.648, 14.505], [-2.491, 9.69, 14.533], [2.195, 2.899, 14.615], [-3.231, 7.644, 16.87], [-5.565, 6.301, 16.878], [-0.132, 6.297, 16.844], [-2.458, 4.954, 16.874], [1.411, 0.912, 16.903], [3.743, 2.269, 16.907], [-1.698, 2.286, 16.867], [0.633, 3.612, 16.879], [-4.017, 5.615, 19.199], [-1.687, 6.961, 19.187], [-0.913, 4.293, 19.209], [1.417, 5.631, 19.205], [-2.469, 9.657, 19.209], [-4.798, 8.314, 19.193], [2.193, 2.954, 19.212], [-0.138, 1.61, 19.201]]}}], "notes_on_the_results": {"notes": ["in 1 of its 3 cells the two crystals have mixed, so the interface isn't abrupt: the barrier there is that of the mixed layer found, and not of the contact's own crystal and face, and the interface energy includes the heat of that reaction, as far as this thin cell and short search let it go", "the search could add or remove atoms at the chemical potentials given, as if from a reservoir, and the interface energy includes what that gained; had the two crystals been their only source, with pure elements left over, the same cells would give 3.03 J/m², or less if those elements reacted in turn"]}, "run_times": ["structure search with the learned potential PET-MAD, 3 runs (171 to 216 atoms): 804 to 1,404 s each on 16 vCPUs (AMD EPYC).", "r²SCAN relaxation in our DFT code, 3 runs (171 to 216 atoms): 330 to 533 s each on 16 vCPUs (AMD EPYC).", "r²SCAN single point in our DFT code (171 atoms): 822 s on 16 vCPUs (AMD EPYC).", "r²SCAN single point in our DFT code, 2 runs (172 to 216 atoms): 368 to 378 s each on 16 vCPUs (AMD EPYC)."]}